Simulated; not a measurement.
{"material": "amorphous Hf₇₀Nb₃₀ oxide", "family": "amorphous high-κ oxides", "design": {"base": "Hf", "second": "Nb", "second_percent": 30, "third": null, "third_percent": 0, "fourth": null, "fourth_percent": 0, "nitrogen": 0}, "nominal_atomic_percent": {"Hf": 22.22, "Nb": 9.52, "O": 68.25}, "method": "One cell of this glass, which learned potentials quenched from the melt and DFT then relaxed. One cell's values scatter about the glass's. Springs kept the hot anions from pairing. So fast a quench leaves more disorder than a real glass has, and the composition may really crystallise or unmix. VASP then calculated the cells in r²SCAN+rVV10 at one k-point, without spin. A cell counts as relaxed if no force is over 0.15 eV/Å. A learned potential proposes how the ions follow a strain or a field, and directions in which it slides are pinned. That can leave one cell's modulus a fifth too high. The moduli are Voigt's averages, an upper bound. Neighbours are counted within 1.32 times the cation's usual distance to its three nearest anions, and their means are over the cations. The mean bond length averages each kind of bond's median. The formation energy is from the elements' crystals and molecules, whose runs had their own cutoff and k-meshes, with no correction. The electrons' responses are plain r²SCAN's. The spectrum is of independent electrons on a finer mesh, with the empty bands raised by HSE06's shift. Tauc's line is fitted where α is 30,000 to 200,000 per cm, and no gap is given where it ends well below the cells' lowest transitions. The index is at 633 nm, from ε∞ in a finite field, with that spectrum's dispersion.", "check_against_measurements": {"summary": "Against measurements on dense films and bulk glasses of oxides and oxynitrides, this method's mean error, and its root-mean-square error in a change, were: density 1% low and 5% (45 cases); Young's modulus 18% low and 21% (29 cases); index 1% high and 3% (34 cases); dielectric constant κ 3% low and 37% (76 cases); Tauc gap 13% low and 23% (31 cases, and 1 with no value). Over amorphous materials of all sorts, they were 1% high and 2% for 50 bond lengths, and 1% high and 13% for 53 coordination numbers. No formation energy or thermal conductivity was compared.", "properties": {"density": {"bar": "met", "least_change_taken_as_resolved": "12%"}, "Young's modulus": {"bar": "missed, with an error in a change of 21% (23% among films), against a bar of 11% and 64% for predicting no change", "least_change_taken_as_resolved": "26%"}, "refractive index": {"bar": "missed, with an error in a change of 4.1% among films, against a bar of 3.5% and 19% for predicting no change", "least_change_taken_as_resolved": "7%"}, "dielectric constant κ": {"bar": "missed, with an error in a change of 37% (45% among films), against a bar of 15% and 90% for predicting no change", "least_change_taken_as_resolved": "57%"}, "Tauc gap": {"bar": "missed, with an error in a change of 23%, against a bar of 9% and 39% for predicting no change", "least_change_taken_as_resolved": "26%"}, "mean bond length": {"bar": "missed, with an error in a change of 2.7% among films, against a bar of 2% and 22% for predicting no change", "least_change_taken_as_resolved": "4%"}, "mean coordination number": {"bar": "missed, with an error in a change of 13% (15% among films), against a bar of 10% and 69% for predicting no change", "least_change_taken_as_resolved": "17%"}}}, "atoms_in_the_cell": {"Hf": 23, "Nb": 10, "O": 71}, "density_g_per_cm3": 7.862, "youngs_modulus_gpa": 144.999, "mean_coordination": 6.485, "mean_bond_length_angstrom": 2.071, "formation_energy_ev_per_atom": -3.461, "static_dielectric_constant": 21.197, "refractive_index": 2.156, "tauc_gap_ev": 4.485, "bulk_modulus_gpa": 136.397, "shear_modulus_gpa": 54.807, "electronic_dielectric_constant": 4.474, "hse06_gap_between_levels_at_gamma_ev": 4.396, "failures": [], "structure_from_the_learned_potential": {"cubic_cell_side_angstrom": 10.935, "positions_angstrom": {"Hf": [[4.185, 0.109, 6.526], [10.29, 0.189, 9.403], [9.588, 5.427, 4.381], [2.628, 3.155, 6.991], [4.621, 2.187, 9.213], [6.005, 7.638, 6.996], [2.141, 1.548, 4.112], [4.409, 9.213, 9.474], [1.197, 10.107, 1.759], [6.671, 10.324, 4.293], [8.427, 8.425, 9.29], [1.104, 3.836, 9.98], [0.769, 7.819, 9.908], [5.969, 8.164, 1.452], [8.759, 9.932, 1.099], [10.566, 5.663, 7.581], [0.04, 7.294, 2.299], [9.16, 8.469, 5.535], [2.261, 5.442, 4.723], [7.748, 3.171, 9.532], [7.319, 0.123, 8.141], [5.874, 5.835, 9.725], [2.844, 6.882, 7.481]], "Nb": [[9.869, 2.765, 7.115], [6.014, 5.3, 3.971], [5.45, 2.273, 3.777], [0.911, 10.546, 6.671], [9.426, 5.008, 0.489], [3.904, 4.103, 1.586], [10.362, 2.04, 1.319], [3.25, 8.798, 4.084], [9.35, 1.255, 4.14], [4.086, 0.464, 1.351]], "O": [[4.267, 8.369, 2.617], [7.728, 4.767, 4.274], [10.59, 0.176, 0.556], [5.865, 3.874, 9.119], [3.162, 5.013, 6.58], [3.667, 5.211, 3.166], [10.256, 4.76, 9.639], [6.257, 0.221, 6.463], [4.097, 1.299, 4.821], [5.399, 0.398, 2.737], [8.32, 10.63, 10.134], [0.211, 0.759, 4.742], [8.816, 1.946, 5.828], [9.593, 7.466, 3.897], [3.54, 2.353, 2.676], [1.486, 8.541, 3.325], [6.441, 9.299, 8.7], [4.385, 2.197, 7.22], [8.715, 2.971, 0.381], [9.321, 5.649, 2.24], [4.336, 8.736, 7.359], [4.912, 5.059, 0.399], [6.519, 1.502, 9.4], [7.144, 8.678, 5.676], [8.744, 10.33, 4.578], [5.296, 3.694, 4.963], [2.012, 3.408, 4.896], [8.941, 0.794, 2.207], [6.264, 6.521, 2.535], [1.082, 6.381, 6.359], [10.835, 1.075, 7.495], [9.22, 6.507, 6.175], [2.555, 10.741, 0.414], [7.235, 6.901, 8.449], [7.194, 9.456, 2.499], [2.68, 8.191, 9.181], [0.035, 3.862, 0.995], [2.194, 1.215, 6.362], [5.102, 10.061, 0.407], [4.369, 2.059, 0.346], [10.279, 4.186, 5.822], [4.697, 6.343, 8.157], [5.754, 6.385, 5.44], [10.248, 9.179, 2.15], [2.525, 9.853, 5.843], [10.149, 9.112, 10.289], [0.956, 1.41, 2.305], [2.388, 4.228, 0.598], [9.857, 2.831, 3.22], [0.014, 9.163, 5.912], [7.73, 5.173, 10.501], [4.802, 9.715, 4.877], [0.869, 9.944, 8.471], [2.842, 3.206, 9.049], [5.791, 3.628, 2.474], [3.188, 7.267, 5.215], [2.787, 10.702, 3.007], [10.639, 6.597, 0.37], [0.649, 5.75, 3.576], [7.129, 1.433, 4.13], [5.202, 7.6, 10.58], [1.411, 8.29, 0.842], [8.917, 9.809, 7.78], [0.672, 3.616, 7.786], [8.835, 1.642, 8.578], [0.213, 2.033, 10.185], [10.049, 7.314, 8.61], [1.455, 6.014, 8.888], [8.695, 4.035, 7.897], [7.78, 8.223, 0.314], [4.154, 0.151, 8.692]]}}, "structure_relaxed_by_dft": {"cubic_cell_side_angstrom": 10.923, "positions_angstrom": {"Hf": [[4.191, 0.095, 6.546], [10.277, 0.18, 9.387], [9.579, 5.407, 4.366], [2.629, 3.147, 6.99], [4.617, 2.193, 9.211], [5.981, 7.658, 6.975], [2.137, 1.527, 4.124], [4.406, 9.203, 9.483], [1.186, 10.102, 1.762], [6.666, 10.299, 4.288], [8.412, 8.416, 9.272], [1.102, 3.85, 9.97], [0.766, 7.825, 9.887], [5.96, 8.155, 1.447], [8.742, 9.913, 1.092], [10.533, 5.65, 7.578], [0.053, 7.29, 2.306], [9.162, 8.448, 5.509], [2.276, 5.415, 4.712], [7.747, 3.181, 9.525], [7.314, 0.132, 8.145], [5.869, 5.835, 9.682], [2.818, 6.876, 7.465]], "Nb": [[9.86, 2.759, 7.107], [5.99, 5.303, 3.961], [5.438, 2.268, 3.803], [0.897, 10.537, 6.65], [9.413, 5.026, 0.487], [3.925, 4.076, 1.567], [10.352, 2.039, 1.298], [3.246, 8.793, 4.088], [9.317, 1.254, 4.125], [4.076, 0.482, 1.374]], "O": [[4.264, 8.356, 2.618], [7.707, 4.768, 4.271], [10.579, 0.168, 0.552], [5.853, 3.879, 9.1], [3.157, 5.007, 6.581], [3.697, 5.182, 3.18], [10.229, 4.756, 9.623], [6.253, 0.217, 6.458], [4.093, 1.274, 4.83], [5.401, 0.387, 2.746], [8.302, 10.62, 10.116], [0.209, 0.75, 4.753], [8.808, 1.906, 5.838], [9.575, 7.448, 3.87], [3.545, 2.321, 2.686], [1.487, 8.527, 3.307], [6.433, 9.293, 8.691], [4.386, 2.193, 7.218], [8.712, 2.969, 0.382], [9.311, 5.631, 2.245], [4.326, 8.777, 7.35], [4.913, 5.06, 0.394], [6.521, 1.517, 9.394], [7.15, 8.673, 5.663], [8.75, 10.3, 4.541], [5.293, 3.688, 4.978], [2.028, 3.391, 4.895], [8.93, 0.798, 2.186], [6.256, 6.507, 2.517], [1.077, 6.351, 6.359], [10.832, 1.07, 7.498], [9.219, 6.488, 6.156], [2.551, 10.756, 0.422], [7.221, 6.906, 8.413], [7.183, 9.441, 2.488], [2.679, 8.183, 9.168], [0.034, 3.876, 0.988], [2.188, 1.208, 6.377], [5.087, 10.053, 0.42], [4.372, 2.093, 0.364], [10.271, 4.156, 5.807], [4.686, 6.366, 8.125], [5.726, 6.413, 5.407], [10.235, 9.17, 2.144], [2.516, 9.864, 5.8], [10.122, 9.106, 10.279], [0.946, 1.409, 2.314], [2.393, 4.22, 0.607], [9.838, 2.831, 3.22], [0.033, 9.138, 5.877], [7.713, 5.174, 10.474], [4.81, 9.68, 4.885], [0.856, 9.908, 8.459], [2.834, 3.197, 9.048], [5.79, 3.596, 2.472], [3.169, 7.262, 5.217], [2.787, 10.691, 3.006], [10.625, 6.599, 0.37], [0.66, 5.743, 3.583], [7.134, 1.42, 4.131], [5.191, 7.587, 10.563], [1.408, 8.3, 0.828], [8.919, 9.814, 7.773], [0.67, 3.617, 7.785], [8.837, 1.646, 8.582], [0.219, 2.032, 10.186], [10.037, 7.31, 8.597], [1.443, 6.0, 8.892], [8.686, 4.039, 7.879], [7.766, 8.207, 0.303], [4.166, 0.164, 8.707]]}}, "run_times": ["melt and quench on the learned potential PET-MAD-S 1.6, 6 runs (101 to 104 atoms): 3,497 to 11,283 s each on 4 vCPUs (AMD EPYC, Intel Xeon).", "r²SCAN+rVV10 relaxation in VASP, 6 runs (101 to 104 atoms): 577 to 1,253 s each on 16 vCPUs (AMD EPYC, Intel Xeon).", "r²SCAN response to a field in VASP, 4 runs (101 to 104 atoms): 1,268 to 1,672 s each on 16 vCPUs (Intel Xeon).", "r²SCAN+rVV10 force constants in VASP, 4 runs (101 to 104 atoms): 548 to 858 s each on 16 vCPUs (AMD EPYC, Intel Xeon).", "r²SCAN+rVV10 elastic constants in VASP, 6 runs (101 to 104 atoms): 1,231 to 2,307 s each on 16 vCPUs (AMD EPYC, Intel Xeon).", "HSE06 levels in VASP, 4 runs (101 to 104 atoms): 237 to 484 s each on 16 vCPUs (AMD EPYC, Intel Xeon).", "r²SCAN optical spectrum in VASP, 4 runs (101 to 104 atoms): 596 to 1,084 s each on 16 vCPUs (AMD EPYC, Intel Xeon)."]}